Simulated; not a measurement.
{"formula": "InSbS", "space_group": "C2/m", "property": "lattice thermal conductivity", "of": {"temperature_K": 600}, "method": {"name": "the phonons' Boltzmann equation with three-phonon, four-phonon and isotope scattering, and wave-like tunnelling between branches, on forces from r²SCAN+rVV10", "program": "The DFT code, phono3py 4.13 and FourPhonon 1.3, with our own scripts for the force constants", "known_error": "In our test of r²SCAN+rVV10 near 300 K on 14 crystals of layers or chains, and none of molecules, it was typically a factor of 1.4 from the measured value, and mostly too high."}, "notes": ["The crystal is taken as perfectly ordered, and any mixing of its elements on one kind of site, as in a solid solution, would usually lower the conductivity, and greatly if their masses differ widely.", "The conductivity is a mean over directions, for the perfect lattice as it is at 0 K, whether or not that survives to this temperature.", "The force constants were fitted to the forces in 244 randomly displaced supercells, with Born charges found by perturbation theory with r²SCAN.", "Across weak bonds the value is the least sure: in three layered crystals, other random supercells moved it by 11 to 24%, and the ratio of the best direction to the worst by up to 37%.", "The strongest bonds set the cubic forces' share, which says little of a loosely held atom.", "The carriers' medians are weighted by the heat that each mode carries, and that of the free path needn't be the product of the other two. These medians follow whichever modes still carry the heat, so more scattering can raise them.", "The carriers' speed along a direction is only its part that way, and the figures that name no direction are of the mean.", "Branches are counted from the lowest at each wavevector.", "The phonons' mesh has 2,394 wavevectors, and a listed mode's share of the heat is that of all its equivalent wavevectors together. The modes nearest Γ also stand for the longer waves that the mesh misses, so their shares, and those of the lowest frequencies, depend on the mesh. The four-phonon rates are sampled at random, so the lifetime and share of a mode that is scattered mostly that way can be far off.", "Tunnelling between branches is in the conductivity, and is left out of the shares of the heat and of the medians.", "The grains' walls are taken to scatter every phonon. The values by axis within one grain have the bulk crystal's tunnelling.", "Wavevectors q are in the reciprocal axes of the conventional cell.", "The values leave out spin–orbit coupling.", "The remaining notes are on the crystal's structure and ground state.", "Without spin–orbit coupling, a narrow gap in r²SCAN+rVV10 of a compound of Sb, Te, Hg or Tl can be too wide as well as too narrow."], "caution": "The crystal's structure or ground state is in some doubt; see the notes after the results.", "values": {"conductivity_W_per_m_K": 2.1, "conductivity_by_axis_W_per_m_K": {"a": 0.81, "b": 4.3, "c": 1.3}, "principal_conductivities_W_per_m_K": [0.62, 1.3, 4.3], "isotopically_pure_conductivity_W_per_m_K": 2.1, "conductivity_in_100_nm_grains_W_per_m_K": 1.6, "conductivity_by_axis_within_one_100_nm_grain_W_per_m_K": {"a": 0.61, "b": 3.3, "c": 0.96}, "frequency_below_which_heat_is_carried_in_100_nm_grains_cm-1": {"50%": 41, "90%": 93}, "percent_of_heat_by_the_lowest_three_branches_in_100_nm_grains": 67, "lattice_thermal_diffusivity_mm2_per_s": 1.5, "isochoric_heat_capacity_MJ_per_m3_K": 1.39, "heat_carriers": {"median_free_path_nm": 18, "median_speed_km_per_s": 1.5, "median_lifetime_ps": 11, "percent_of_heat_capacity_that_carries_half_the_heat": 2.5}, "heat_carriers_along_the_best_direction": {"median_speed_km_per_s": 1.4, "median_lifetime_ps": 10, "percent_of_heat_capacity_that_carries_half_the_heat": 2.1}, "heat_carriers_along_the_worst_direction": {"median_speed_km_per_s": 0.8, "median_lifetime_ps": 12, "percent_of_heat_capacity_that_carries_half_the_heat": 0.68}, "frequency_below_which_heat_is_carried_cm-1": {"50%": 34, "90%": 81}, "percent_of_heat_by_frequency_cm-1": {"0 to 20": 25, "20 to 40": 34, "40 to 60": 24, "60 to 80": 8, "80 to 100": 5, "100 to 120": 2, "over 120": 3}, "percent_of_heat_by_branch": {"1": 18, "2": 28, "3": 27, "4": 7, "5": 6, "6": 3, "7 to 18": 10}, "modes_that_carry_the_most_heat": [{"branch": 3, "at": "q = (0, 1/19, 0)", "equivalent_wavevectors": 2, "frequency_cm-1": 16, "speed_km_per_s": 3.6, "lifetime_ps": 93, "percent_of_heat": 2.4}, {"branch": 3, "at": "q = (1/7, 1/19, −1/9)", "equivalent_wavevectors": 4, "frequency_cm-1": 19, "speed_km_per_s": 3.2, "lifetime_ps": 62, "percent_of_heat": 2.3}, {"branch": 3, "at": "q = (1/7, 1/19, 0)", "equivalent_wavevectors": 4, "frequency_cm-1": 18, "speed_km_per_s": 3.4, "lifetime_ps": 37, "percent_of_heat": 1.4}, {"branch": 2, "at": "q = (0, 1/19, 1/9)", "equivalent_wavevectors": 4, "frequency_cm-1": 12, "speed_km_per_s": 1.8, "lifetime_ps": 120, "percent_of_heat": 1.4}, {"branch": 1, "at": "q = (1/7, 1/19, 0)", "equivalent_wavevectors": 4, "frequency_cm-1": 10, "speed_km_per_s": 1.9, "lifetime_ps": 97, "percent_of_heat": 1.1}, {"branch": 3, "at": "q = (0, 1/19, 1/9)", "equivalent_wavevectors": 4, "frequency_cm-1": 21, "speed_km_per_s": 3.3, "lifetime_ps": 29, "percent_of_heat": 1.1}, {"branch": 2, "at": "q = (0, 1/19, 0)", "equivalent_wavevectors": 2, "frequency_cm-1": 9, "speed_km_per_s": 2.0, "lifetime_ps": 120, "percent_of_heat": 1.0}, {"branch": 2, "at": "q = (1/7, 0, −1/9)", "equivalent_wavevectors": 2, "frequency_cm-1": 8, "speed_km_per_s": 1.7, "lifetime_ps": 160, "percent_of_heat": 1.0}], "heat_capacity_weighted_anharmonic_linewidth_percent_of_frequency": 3.2, "cubic_forces_at_classical_thermal_displacements_percent_of_harmonic": 26, "four_phonon_percent_of_heat_carrying_phonons_scattering": 18, "tunnelling_percent_of_conductivity": 4}, "structure": {"cell": {"a": 12.235, "b": 3.984, "c": 7.87, "beta": 112.81}, "sites": [["In", "4i", 0.176, 0, 0.1063], ["Sb", "4i", 0.1584, 0, 0.448], ["S", "4i", 0.3891, 0, 0.1122]], "relaxed_in": "r²SCAN+rVV10", "starting_structure": "a calculated one from the Alexandria database"}, "ground_state": {"method": "r²SCAN+rVV10", "program": "dft", "energy_above_hull_meV_per_atom": 57, "magnetic_order": "none"}, "notes_on_the_results": {"notes": ["The direction of the lowest principal value lies 8° from the normal to b and c.", "The conductivity would be 29% higher without four-phonon scattering, and 10% lower in the relaxation-time approximation.", "Our own correction for the longest sound waves, which phono3py's mesh samples poorly, gives 7% of the conductivity.", "Tunnelling isn't calculated again for the mean values without four-phonon scattering, with one isotope of each element and in grains, but is held at 0.08 W/(m K).", "By the fitted force constants, the lowest optical mode at Γ is 49 cm⁻¹, moving the atoms mostly along b, with 55% of its kinetic energy on Sb and 38% on In; and the lowest mode of the waves that double the cell, at the zone-boundary point q = (1, 0, 0), is 19 cm⁻¹, moving the atoms mostly along c, with 46% of its kinetic energy on Sb, 43% on In and 11% on S. Under 40 cm⁻¹ the fit can be off by tens of cm⁻¹, and can hide a weak instability.", "A separate calculation of its harmonic spectrum, by frozen waves, found no imaginary mode at its own wavevectors.", "The remaining notes are on the crystal's structure and ground state.", "The crystal lies 57 meV per atom above another structure of this formula, one from our own calculations in space group Pnma."]}, "run_times": {"this_property": ["Drawing of randomly displaced supercells: 1 s on 4 vCPUs (AMD EPYC).", "r²SCAN+rVV10 single point, 30 runs: from 5 s (24 atoms, 12 k-points) to 19 s (18 atoms, 3×3×3 k-mesh) on 16 vCPUs, summing to 4.1 min.", "r²SCAN+rVV10 single point, 218 runs: from 5 s (18 atoms, 2×2×2 k-mesh) to 74 s (30 atoms, 12 k-points) on 4 vCPUs, summing to 64 min.", "r²SCAN DFPT permittivity and Born charges with their ground state (6 atoms, 108 k-points, further k-points of its own for the field's response): 33 s on 16 vCPUs (AMD EPYC).", "phono3py and FourPhonon, phonon Boltzmann transport with three-phonon scattering and randomly sampled four-phonon processes, after a fit of force constants to given forces (6 atoms, 2,394 three-phonon q-points): 7.8 min on 16 vCPUs (AMD EPYC).", "Together these used 7.6 vCPU-hours."]}}